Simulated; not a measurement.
{"formula": "Ce4Tm11S22", "space_group": "C2/m", "property": "relaxed structure and formation energy", "method": {"name": "r²SCAN", "program": "our DFT code", "known_error": "On compounds of trivalent lanthanides with 4f in the core in our tests, it missed measured volumes by 1.5% and five formation enthalpies by 0.1 eV per atom on average. Its competing phases and elements may have used any of our builds. Put on one zero, their energies agreed within 0.13 meV per atom in nine of ten, but about one magnetic run in fifty ended in another state."}, "notes": ["A learned potential took the relaxation's first steps, and DFT finished it. No distortion of lower symmetry was looked for, except any that an order of spins or orbitals brings, so the crystal may be unstable against one.", "The hull is built from a list of measured and predicted phases of these elements, in the same method. Most of those were relaxed by a learned potential and then loosely by DFT, which in a few left the potential's cell as it was.", "The states at the Fermi level are averaged over about 0.1 eV.", "A label such as Ce1 counts that element's sites, in the structure's order.", "Our list of phases has no other structure of this formula, so none was compared.", "Tm is calculated as trivalent, with its 4f electrons held in the core, so their moment and levels are left out. Its PAW file is pslibrary's, regenerated with an added f projector that was set by agreement with VASP.", "Holding 4f in the core leaves false steps in formation energy from one lanthanide to the next. The energy above the hull mostly cancels these steps. r²SCAN leaves the 4f electron of trivalent Ce at the Fermi level, which can make an insulator a metal. A partly filled 4f shell has several states in r²SCAN, and a calculation can end in one that is up to 0.1 eV per atom above the lowest. A frozen 4f shell overstates the lanthanides' contraction.", "r²SCAN can give a metal moments that are too large, or that the real one lacks, and can choose the wrong order.", "The moment on Ce is the spin alone, without the orbital moment, which opposes the spin and is usually larger."], "caution": "Some of these results are doubtful; see the notes after them.", "structure": {"cell": {"a": 38.855, "b": 3.922, "c": 11.272, "beta": 91.44}, "sites": [["Ce", "4i", 0.1048, 0, 0.0123], ["Ce", "4i", 0.3671, 0, 0.3492], ["Tm", "2a", 0, 0, 0], ["Tm", "4i", 0.0699, 0, 0.3608], ["Tm", "4i", 0.2027, 0, 0.9416], ["Tm", "4i", 0.2637, 0, 0.3525], ["Tm", "4i", 0.3421, 0, 0.6994], ["Tm", "4i", 0.4619, 0, 0.2698], ["S", "4i", 0.008, 0, 0.2403], ["S", "4i", 0.0872, 0, 0.753], ["S", "4i", 0.1351, 0, 0.4504], ["S", "4i", 0.1691, 0, 0.1514], ["S", "4i", 0.1897, 0, 0.6907], ["S", "4i", 0.255, 0, 0.1197], ["S", "4i", 0.2802, 0, 0.5901], ["S", "4i", 0.3497, 0, 0.092], ["S", "4i", 0.407, 0, 0.7862], ["S", "4i", 0.4442, 0, 0.4927], ["S", "4i", 0.4537, 0, 0.0307]], "relaxed_in": "r²SCAN", "before_relaxation": {"source": "a calculated one from the Materials Project", "space_group": "C2/m", "cell": {"a": 38.994, "b": 3.932, "c": 11.315, "beta": 91.4}, "sites": [["Ce", "4i", 0.104, 0, 0.0119], ["Ce", "4i", 0.3673, 0, 0.3475], ["Tm", "2a", 0, 0, 0], ["Tm", "4i", 0.0695, 0, 0.3598], ["Tm", "4i", 0.2019, 0, 0.9418], ["Tm", "4i", 0.2641, 0, 0.352], ["Tm", "4i", 0.3424, 0, 0.6978], ["Tm", "4i", 0.4618, 0, 0.2711], ["S", "4i", 0.0079, 0, 0.2396], ["S", "4i", 0.0876, 0, 0.7516], ["S", "4i", 0.1348, 0, 0.4542], ["S", "4i", 0.1683, 0, 0.1512], ["S", "4i", 0.1886, 0, 0.6921], ["S", "4i", 0.2552, 0, 0.1194], ["S", "4i", 0.28, 0, 0.5902], ["S", "4i", 0.3511, 0, 0.0914], ["S", "4i", 0.407, 0, 0.7886], ["S", "4i", 0.4458, 0, 0.4955], ["S", "4i", 0.4528, 0, 0.0315]]}}, "values": {"formation_energy_eV_per_atom": -2.436, "energy_above_hull_meV_per_atom": 0, "band_gap_eV": 0.0, "states_at_fermi_level_per_eV_per_atom": 0.08, "unenhanced_sommerfeld_coefficient_mJ_per_K2_per_mol_of_atoms": 0.19, "density_g_per_cm3": 6.04, "volume_Å3_per_atom": 23.21, "magnetic_order_without_the_4f_moments_of_Tm": "antiferromagnetic", "kind_of_order_is_decided_in_this_method": false, "net_moment_without_the_4f_moments_of_Tm_μB_per_formula_unit": 0.0, "dimensions_of_bonding": 3, "is_polar": false, "nearest_neighbours_Å": {"Tm–S": 2.62, "Ce–S": 2.9}, "neighbours": {"Ce1": "8 S at 2.91 to 3.04 Å", "Ce2": "8 S (7 at 2.90 to 2.99 and 1 at 3.37 Å)", "Tm1, Tm2, Tm4, Tm5 and Tm6": "6 S at 2.62 to 2.75 Å [TmS₆ octahedron, angles 81 to 108°]", "Tm3": "7 S at 2.66 to 2.86 Å", "S1, S6 and S7": "4 Tm at 2.64 to 2.82 Å", "S2 and S8": "2 Tm at 2.74 to 2.84 Å and 3 Ce at 2.90 to 2.98 Å", "S3 and S9": "3 Tm at 2.68 to 2.75 Å and 2 Ce at 2.99 to 3.04 Å", "S4": "3 Tm (2 at 2.63 and 1 at 2.73 Å) and 1 Ce at 2.92 Å", "S5": "3 Tm (2 at 2.72 and 1 at 2.86 Å) and 2 Ce at 2.98 Å", "S10": "3 Tm (1 at 2.62 and 2 at 2.63 Å) and 1 Ce at 3.37 Å", "S11": "3 Tm (2 at 2.69 and 1 at 2.71 Å) and 2 Ce at 3.03 Å"}, "shortest_distances_of_other_pairs_Å": {"Ce–Tm": 3.81, "Ce–Ce": 3.92, "Tm–Tm": 3.92}, "lowest_mixture_of_other_formulas": [{"formula": "CeTm3S6", "space_group": "P2_1/m", "share_of_atoms": 0.927, "formation_energy_eV_per_atom": -2.429, "structure_is_from": "the Materials Project"}, {"formula": "Tm5S6", "space_group": "C2/m", "share_of_atoms": 0.043, "formation_energy_eV_per_atom": -2.353, "structure_is_from": "Alexandria"}, {"formula": "CeS", "space_group": "Fm-3m", "share_of_atoms": 0.031, "formation_energy_eV_per_atom": -2.349, "structure_is_from": "the Materials Project"}], "energy_above_that_mixture_meV_per_atom": -13}, "notes_on_the_results": {"notes": ["Through its 8 S, each Ce shares faces with 2 Ce and 1 Tm, edges with 2 Ce and 6 Tm, and corners with 6 Tm. Through its 6 to 7 S, each Tm shares a face with 0 to 1 Ce, edges with 1 to 3 Ce and 4 to 6 Tm, and corners with 2 to 4 Ce and 2 to 5 Tm.", "The formation energy is relative to fcc Ce, hcp Tm (taken without spin, though weak 5d moments would lower that metal by about 25 meV per atom in r²SCAN with 4f frozen) and orthorhombic S₈.", "The relaxed crystal is itself among the listed phases, one from the Materials Project, and the Materials Project or the COD lists a sample in its space group.", "The magnetic order is undecided, since the lowest states are too close to rank with confidence.", "Its Fermi level lies about 0.8 eV above a gap of about 0.9 eV, with 5 electrons between them for every 37 atoms."]}, "run_times": {"relaxation_and_ground_state": ["The learned potential PET-OMat, first guess at the structure, which DFT may not use (37 atoms): 14 s on 4 vCPUs (AMD EPYC).", "Our DFT code, r²SCAN single point, 22 runs (spin-polarised): from 2.2 min (37 atoms, 20 k-points) to 14 min (74 atoms, 30 k-points, light settings) on 16 vCPUs (AMD EPYC), summing to 2.4 h.", "Our DFT code, r²SCAN single point (74 atoms, 30 k-points, spin-polarised, light settings): 7.2 min on 32 vCPUs (Intel Xeon).", "Our DFT code, r²SCAN relaxation, 2 runs (37 atoms, spin-polarised): 21 min (60 k-points, 10 steps) and 24 min (160 k-points, 7 steps) on 16 vCPUs (AMD EPYC).", "Our DFT code, r²SCAN single point, 12 runs: from 18 s (37 atoms, 60 k-points, light settings) to 13 min (74 atoms, 60 k-points, spin-polarised) on 16 vCPUs (AMD EPYC), summing to 72 min.", "Our DFT code, r²SCAN relaxation, 4 runs (74 atoms, 24 k-points, spin-polarised): from 5.3 min (4 steps) to 11 min (5 steps) on 16 vCPUs (AMD EPYC), summing to 33 min.", "Our DFT code, r²SCAN single point with band energies (37 atoms, 108 k-points, bands at 175 k-points, spin-polarised): 9.0 min on 16 vCPUs (AMD EPYC).", "Together these used 85 vCPU-hours."]}}